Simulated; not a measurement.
{"formula": "C28H26Mn2N4O10", "space_group": "P-1", "property": "magnetocrystalline anisotropy and orbital moments", "method": {"name": "r²SCAN with spin–orbit coupling, in the projected form, by second variation", "program": "dft", "known_error": "On insulators with first-row d³ or high-spin d⁵ ions in our tests, it missed the measured anisotropy by up to 0.35 meV per magnetic atom. On eight of those in the DFT code, second variation missed by up to 0.13 meV, which was half of that crystal's measured value, and gave the wrong sign for one with a tiny anisotropy. r²SCAN has no unique form for spins that can tilt. On 60 random magnets with small cells, in the DFT code but with older PAW data and coarser k-meshes, the spin–orbit part in its multicollinear form, which we trust less, differed from the projected form's by a median of 21%, and had the other sign for 6. In the projected form, second variation came within 10% of self-consistent runs for 56 of the 58 of those that had both."}, "notes": ["These values belong to the calculated collinear order, which may well not be the real one, and another order would have others.", "The anisotropy is for 0 K, and includes the dipolar energy.", "The remaining notes are on the crystal's structure and ground state.", "Without a U, the gap in r²SCAN+rVV10 of a compound with moments on an open d shell can be several times too narrow.", "r²SCAN+rVV10 can choose the wrong magnetic order, or give one to a crystal that really has none."], "caution": "Some of these results are doubtful; see the notes after them.", "values": {"anisotropy_constant_MJ_per_m3": 0.018, "anisotropy_energy_meV_per_magnetic_atom": 0.037, "easy_axis": "[1 −0.85 −0.38]", "hard_axis": "[1 0.59 −0.47]", "direction_is_clear_of_the_known_error": false, "spin_magnetisation_T": 0.18}, "structure": {"cell": {"a": 7.525, "b": 9.782, "c": 10.409, "alpha": 77.48, "beta": 67.97, "gamma": 67.88}, "sites": [["N", "2i", 0.1022, 0.0763, 0.1817], ["N", "2i", 0.3926, 0.8396, 0.0638], ["H", "2i", 0.0795, 0.8169, 0.6404], ["H", "2i", 0.167, 0.5847, 0.025], ["H", "2i", 0.1004, 0.206, 0.8543], ["H", "2i", 0.1364, 0.4902, 0.6725], ["H", "2i", 0.1565, 0.3711, 0.4172], ["H", "2i", 0.1613, 0.0825, 0.4812], ["H", "2i", 0.265, 0.5933, 0.7641], ["H", "2i", 0.3081, 0.5081, 0.5052], ["H", "2i", 0.2925, 0.4149, 0.1644], ["H", "2i", 0.314, 0.0221, 0.7653], ["H", "2i", 0.38, 0.9517, 0.4539], ["H", "2i", 0.4337, 0.2091, 0.3266], ["H", "2i", 0.4127, 0.369, 0.9109], ["Mn", "2i", 0.2645, 0.8682, 0.2862], ["C", "2i", 0.0484, 0.6706, 0.3841], ["C", "2i", 0.0431, 0.8079, 0.7525], ["C", "2i", 0.091, 0.6779, 0.9655], ["C", "2i", 0.0743, 0.4236, 0.5145], ["C", "2i", 0.0603, 0.2031, 0.9657], ["C", "2i", 0.1445, 0.683, 0.822], ["C", "2i", 0.1542, 0.0809, 0.0425], ["C", "2i", 0.2216, 0.4371, 0.5754], ["C", "2i", 0.313, 0.9484, 0.9772], ["C", "2i", 0.3732, 0.2896, 0.6047], ["C", "2i", 0.3756, 0.934, 0.8355], ["C", "2i", 0.4017, 0.3102, 0.1265], ["C", "2i", 0.4809, 0.197, 0.2165], ["C", "2i", 0.4686, 0.2863, 0.987], ["O", "2i", 0.0502, 0.7815, 0.431], ["O", "2i", 0.1468, 0.6372, 0.2632], ["O", "2i", 0.2472, 0.9892, 0.4387], ["O", "2i", 0.389, 0.1772, 0.5564], ["O", "2i", 0.4755, 0.2912, 0.6776]], "relaxed_in": "r²SCAN+rVV10", "starting_structure": "a measured one from the Crystallography Open Database"}, "ground_state": {"method": "r²SCAN+rVV10", "program": "dft", "energy_above_hull_meV_per_atom": 168, "magnetic_order": "ferromagnetic", "kind_of_order_is_decided_in_this_method": false}, "notes_on_the_results": {"notes": ["Spin–orbit coupling is added to the collinear state by second variation. In r²SCAN the spin moments within atomic spheres are Mn 4.06 μB. Without spin–orbit coupling, and on a rough k-mesh, the gap is about 1.2 eV.", "The easiest direction comes out as [1 −0.85 −0.38]. Spins along [0.53 −0.31 1] cost 0.0373 meV per magnetic atom more, and along [1 0.59 −0.47], the hardest, 0.1411. The barrier between the first two is K = 0.0183 MJ/m³. K is less than semilocal functionals usually miss by in an insulator, so which direction is easier isn't settled.", "In meV per magnetic atom, the energy along [0.53 −0.31 1] less that along [1 −0.85 −0.38] is made of +0.0364 from spin–orbit coupling in second variation and +0.0009 from the dipolar fields between the atoms (without a sample's shape). Half the change in each element's spin–orbit energy is N +0.0001, H +0.0000, Mn +0.0353, C −0.0006, O +0.0016. That splits what two elements cause together equally between them, and would add up to the first part if second order were exact.", "Orbital moments projected on orthogonalised (Löwdin) atomic orbitals are all under 0.002 μB.", "The anisotropy field 2|K|/M would be 0.258 T and the hardness 0.85, but no field, magnetic hardness or energy product is given as a value, since K's sign isn't settled.", "The dipolar part is summed over the spin density of the run without spin–orbit coupling. It leaves out each atom's field on itself, taking an atom to be all the points that lie nearest to it. With touching spheres as the atoms, it would be +0.0049 meV per magnetic atom, in place of +0.0009.", "In its projected form, r²SCAN sees the spin density only along the direction that is being tested, so a tilt of the spins away from that direction has no exchange field.", "The finest k-mesh has 144 points, with a smearing of 0.05 eV. The directions are compared by their free energies at that smearing. The PAW data and the cutoff, of 594 eV, are the defaults of the DFT code.", "The remaining notes are on the crystal's structure and ground state.", "The magnetic order is undecided, since the lowest states are too close to rank with confidence."]}, "run_times": {"this_property": ["r²SCAN single point (70 atoms, 18 k-points, spin-polarised): 49 s on 8 vCPUs (Intel Xeon).", "NumPy and SciPy, dipolar sum over the spin density: 2.5 min on 8 vCPUs (Intel Xeon).", "r²SCAN single point with force-theorem magnetic anisotropy, continued from the converged state, 2 runs (70 atoms, 18 k-points, spin-polarised): 97 s and 6.0 min (144-point k-mesh for the non-self-consistent bands) on 8 vCPUs (Intel Xeon).", "Together these used 87 vCPU-minutes."]}}